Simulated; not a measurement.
{"formula": "Sc2NbGe2", "space_group": "P4/mbm", "property": "plasma frequency and Fermi velocity", "method": {"name": "r²SCAN", "program": "The DFT code and BoltzTraP2 26.3.1", "known_error": "In our tests on 28 metals, its plasma frequencies missed the measured ones by 13% in the median and were mostly too high, most of all in the magnets Fe and FeSn, at 1.7 and 2.6 times the measured."}, "notes": ["BoltzTraP2 interpolated the bands from 160 irreducible k-points. The sums over the Fermi surface are at 300 K, without spin–orbit coupling. The plasma frequency is Drude's, unscreened. All electrons are taken to have one mean free path λ, which isn't calculated. Correlations that make electrons heavier are left out.", "These are the figures of the magnetic order that is given, and can change much with that order."], "caution": "The crystal's structure or ground state is in some doubt; see the notes after the results.", "structure": {"cell": {"a": 7.007, "c": 3.835}, "sites": [["Sc", "4g", 0.1732, 0.6732, 0], ["Nb", "2b", 0, 0, 0.5], ["Ge", "4h", 0.3688, 0.8688, 0.5]], "relaxed_in": "r²SCAN", "starting_structure": "a calculated one from the Alexandria database"}, "values": {"plasma_frequency_eV": 2.13, "rms_fermi_velocity_1e5_m_per_s": 3.09, "resistivity_times_mean_free_path_1e-16_ohm_m2": 35.0, "lowest_plasma_frequency_eV": 1.11, "highest_plasma_frequency_eV": 2.49, "resistivity_times_mean_free_path_along_best_axis_1e-16_ohm_m2": 26.2, "resistivity_times_mean_free_path_along_worst_axis_1e-16_ohm_m2": 104}, "ground_state": {"method": "r²SCAN", "program": "dft", "energy_above_hull_meV_per_atom": 99, "magnetic_order": "antiferromagnetic"}, "notes_on_the_results": {"notes": ["The plasma frequency is 2.49 eV in the ab plane and 1.11 along c, with a root mean square of 2.13. On their own k-mesh, these sums have 0.34 states per eV and atom at the Fermi level.", "The resistivity times λ is 26.2 × 10⁻¹⁶ Ω m² in the ab plane and 104 along c, with a harmonic mean of 35.0.", "The remaining notes are on the crystal's structure and ground state.", "Only some starts reach its moments, and DFT often gives such a metal moments that the real one lacks, so this one's may not be real."]}, "run_times": {"this_property": ["r²SCAN single point with band energies, 5 runs (20 atoms, 250 k-points, spin-polarised): from 34 s (bands at 30 k-points) to 2.3 min (bands at 320 k-points) on 16 vCPUs, summing to 6.5 min.", "BoltzTraP2, band interpolation and Boltzmann transport, 3 runs (20 atoms, 24 bands): from 3 s (30 irreducible k-points) to 5 s (160 irreducible k-points) on 4 vCPUs (AMD EPYC), summing to 12 s.", "Together these used 1.7 vCPU-hours."]}}